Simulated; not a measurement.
{"formula": "Ba3SrS4", "space_group": "P4/mmm", "property": "surface energy and band edges", "of": {"face": "(0 0 1)", "terminations": ["SrS, with BaS at 3.08 Å beneath it as cut", "BaS, with BaS at 3.22 Å and BaS at 6.44 Å beneath it as cut"]}, "method": {"name": "r²SCAN+rVV10 on a slab, with HSE06 for the band edges that are marked so", "program": "dft", "known_error": "In our tests on ten faces, ionisation energies were on average 0.4 eV off in HSE06 and 0.8 in r²SCAN, and up to 1.1 and 1.7 too low (MgO), and seven faces' affinities 0.3 and 0.4 eV off on average, and up to 0.9 and 1.2; the surface energy is untested."}, "notes": ["The band edges are the crystal's own, and leave out the face's states in the gap, which either side may hold.", "The cut breaks 5.0 Ba–S (3.10 Å) and 5.0 Sr–S (3.05 Å) bonds per nm², for the two new faces together.", "The slab's two sides differ, so its energy and stress are their means, and any pair of numbers is in the order of the terminations.", "The slab is bare and stoichiometric. A learned potential (PET-OMat) chose its cut and starting positions, from which r²SCAN+rVV10 relaxed it, with its middle held. A reconstruction may have been missed.", "The remaining notes are on the crystal's structure and ground state.", "The gap in r²SCAN+rVV10 is typically 20 to 30% too narrow, by our tests."], "structure": {"cell": {"a": 4.464, "c": 12.599}, "sites": [["Ba", "1a", 0, 0, 0], ["Ba", "2h", 0.5, 0.5, 0.254], ["Sr", "1b", 0, 0, 0.5], ["S", "1c", 0.5, 0.5, 0], ["S", "1d", 0.5, 0.5, 0.5], ["S", "2g", 0, 0, 0.2575]], "relaxed_in": "r²SCAN+rVV10", "starting_structure": "a calculated one from the Open Quantum Materials Database", "slab": {"atoms": 16, "thickness_A": 25.2, "surface_cell": {"a": 4.46, "b": 4.46, "gamma": 90.0}}}, "values": {"mean_surface_energy_J_per_m2": 0.53, "ionisation_energy_eV": [5.1, 4.54], "electron_affinity_eV": [2.59, 2.03], "ionisation_energy_hse06_eV": [5.45, 4.87], "electron_affinity_hse06_eV": [2.33, 1.74], "filled_surface_states_above_valence_top_eV": 0.17, "mean_tensile_surface_stress_averaged_over_directions_N_per_m": 0.8, "outer_atoms_move_out_from_slab_middle_A": [{"Sr": -0.09, "S": 0.02}, {"Ba": -0.03, "S": -0.09}]}, "ground_state": {"method": "r²SCAN+rVV10", "program": "dft", "energy_above_hull_meV_per_atom": 20, "magnetic_order": "none"}, "notes_on_the_results": {"notes": ["Another cut of this face gives 0.45 J/m², as the mean of its two sides."]}, "run_times": {"this_property": ["The learned potential PET-OMat, first guess at the structure, which DFT may not use (8 atoms): 10 s on 4 vCPUs (AMD EPYC).", "The learned potential PET-OMat, screening and relaxations of candidate slabs, 3 runs (at most 128 atoms): from 23 s (1 face) to 1.9 min (14 faces) on 16 vCPUs, summing to 3.0 min.", "r²SCAN+rVV10 single point, 14 runs: from 5 s (8 atoms, 9 k-points, cell with vacuum) to 60 s (32 atoms, 2 k-points, cell with vacuum) on 4 vCPUs, summing to 4.5 min.", "r²SCAN+rVV10 single point, 8 runs (cell with vacuum): from 19 s (32 atoms, 8 k-points) to 89 s (96 atoms, 4 k-points) on 16 vCPUs, summing to 6.3 min.", "r²SCAN+rVV10 relaxation in a fixed cell, 2 runs (8 atoms, 16 k-points, cell with vacuum): 23 s (4 steps) and 25 s (5 steps) on 4 vCPUs (Intel Xeon).", "r²SCAN+rVV10 relaxation in a fixed cell, 8 runs (cell with vacuum): from 10 s (16 atoms, 16 k-points, 4 steps) to 1.8 min (96 atoms, 3 k-points, 5 steps) on 16 vCPUs, summing to 5.3 min.", "r²SCAN+rVV10 single point with band energies, 5 runs (cell with vacuum): from 14 s (16 atoms, 25 k-points, bands at 23 k-points) to 4.8 min (96 atoms, 4 k-points, bands at 10 k-points) on 16 vCPUs (Intel Xeon), summing to 9.0 min.", "r²SCAN+rVV10 single point with band energies (8 atoms, 36 k-points, bands at 1 k-point): 9 s on 4 vCPUs (Intel Xeon).", "HSE06 single point with band energies (8 atoms, 36 k-points, bands at 1 k-point): 10 s on 16 vCPUs (Intel Xeon).", "HSE06 single point, 5 runs (cell with vacuum): from 7 s (8 atoms, 9 k-points) to 3.7 min (64 atoms, 2 k-points) on 16 vCPUs, summing to 5.8 min.", "Together these used 8.3 vCPU-hours.", "These runs were for 5 cuts of its faces together."]}}